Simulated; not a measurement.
{"formula": "Cu2O", "space_group": "P2_1/m", "property": "surface energy and work function", "of": {"face": "(1 1 -1)", "termination": "half a plane of Cu, with O at 0.99 Å beneath it as cut"}, "method": {"name": "r²SCAN on a slab", "program": "dft", "known_error": "In our r²SCAN tests, work functions were 0.2 eV too low on average and up to 0.7 (37 faces of 16 crystals), and five elements' mean surface energies within 21% of measurement; compounds' are untested."}, "notes": ["The surface stress is rough: in our test on one face of a metal, it went from 0.8 to 1.9 N/m with the mesh and the thickness.", "The cut leaves half of one plane on each side, and a face that ends in a whole plane can have very different values.", "The cut breaks 13.2 Cu–Cu (2.57 to 2.60 Å) and 6.6 Cu–O (1.86 to 1.88 Å) bonds per nm², for the two new faces together.", "The slab is bare and stoichiometric. A learned potential (PET-OMat) chose its cut and starting positions, from which r²SCAN relaxed it, with its middle held. A reconstruction may have been missed, and no other thickness was tried.", "The remaining notes are on the crystal's structure and ground state.", "r²SCAN binds monovalent Cu in oxides too weakly against divalent Cu and the metal, by about 0.1 eV for each Cu atom in our test against measurement. So it makes Cu₂O unstable against CuO and Cu, though the real one is stable.", "r²SCAN puts Cu's and Ag's filled d levels too high, so such a compound's gap is typically 0.8 to 1.5 eV too narrow, and can close."], "caution": "Some of these results are doubtful; see the notes after them.", "values": {"surface_energy_J_per_m2": null, "work_function_eV": null, "tensile_surface_stress_averaged_over_directions_N_per_m": 0.1, "outer_atoms_move_out_from_slab_middle_A": {"Cu": {"least": -1.47, "greatest": -0.56}}}, "structure": {"cell": {"a": 3.211, "b": 5.191, "c": 4.547, "beta": 99.09}, "sites": [["Cu", "2a", 0, 0, 0], ["Cu", "2d", 0.5, 0, 0.5], ["O", "2e", 0.1433, 0.25, 0.2929]], "relaxed_in": "r²SCAN", "starting_structure": "a calculated one from the Open Quantum Materials Database", "slab": {"atoms": 60, "thickness_A": 12.3, "surface_cell": {"a": 5.14, "b": 11.97, "gamma": 80.3}}}, "ground_state": {"method": "r²SCAN", "program": "dft", "energy_above_hull_meV_per_atom": 162, "magnetic_order": "none"}, "notes_on_the_results": {"notes": ["Relaxed in a learned potential, the crystal would itself distort in this face's cell. That may have lowered the surface energy by up to 0.13 J/m², so it isn't given as a value. The slab's free planes may have distorted too, so its other values are less sure.", "The crystal has next to no gap, but the slab has one of 0.28 eV, and its Fermi level is taken at the middle of that. So its levels are unreliable, and aren't given as values.", "Relaxing forms new Cu–O bonds of 1.88 Å in place of severed ones.", "It moves Cu atoms by up to 1.7 Å, so the values are of a face that has rearranged, and may no longer end as it was cut.", "Another cut of this face gives 0.55 J/m², as the mean of its two sides.", "The remaining notes are on the crystal's structure and ground state.", "The crystal's relaxation began in space group P2_1 with 6 atoms in the primitive cell, and ended within 0.03 Å of the higher symmetry of space group P2_1/m.", "Another structure of this formula, a measured one (COD 9007497) in space group Pn-3m, lies 136 meV per atom below the crystal."]}, "run_times": {"this_property": ["The learned potential PET-OMat, first guess at the structure, which DFT may not use (6 atoms): 6 s on 4 vCPUs (AMD EPYC).", "The learned potential PET-OMat, screening and relaxations of candidate slabs, 4 runs (at most 112 atoms): from 2.0 min (1 face) to 9.0 min (14 faces) on 16 vCPUs (AMD EPYC), summing to 17 min.", "r²SCAN relaxation in a fixed cell, 6 runs (cell with vacuum): from 67 s (30 atoms, 56 k-points, 6 steps) to 3.9 min (72 atoms, 20 k-points, 6 steps) on 16 vCPUs (AMD EPYC), summing to 18 min.", "r²SCAN single point, 11 runs: from 20 s (6 atoms, 2,772 k-points) to 3.6 min (72 atoms, 42 k-points, cell with vacuum) on 16 vCPUs (AMD EPYC), summing to 19 min.", "r²SCAN single point with band energies, 5 runs (cell with vacuum): from 72 s (30 atoms, 132 k-points, bands at 28 k-points) to 4.5 min (60 atoms, 56 k-points, bands at 20 k-points) on 16 vCPUs (AMD EPYC), summing to 18 min.", "Together these used 19 vCPU-hours.", "These runs were for 6 cuts of its faces together."]}}